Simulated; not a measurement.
{"formula": "Ca8IrBi2", "space_group": "C2/m", "property": "magnetic ground state among collinear orders", "method": {"name": "r²SCAN", "program": "dft", "known_error": "On metals with no moment on V to Ni or in an f shell in our tests, it told rightly whether a magnet has a net moment or is an antiferromagnet in 4 of 7, gave moments to 7 of 18 that have no magnetic order, and made weak magnets' moments several times too large. Its competing phases and elements may have used any of our builds. Put on one zero, their energies agreed within 0.13 meV per atom in nine of ten, but about one magnetic run in fifty ended in another state."}, "notes": ["The moments are spins alone, and a site's is that within a sphere whose radius is about 0.4 of its atom's shortest bond.", "A label such as Ca1 counts that element's sites, in the structure's order.", "The values with spin–orbit coupling rest on a further run, with no atom moved and the spins started along c. All the others leave it out.", "The polarisation is averaged over about 0.1 eV.", "r²SCAN can give a metal moments that are too large, or that the real one lacks, and can choose the wrong order."], "caution": "Some of these results are doubtful; see the notes after them.", "structure": {"cell": {"a": 20.191, "b": 5.187, "c": 7.024, "beta": 106.05}, "sites": [["Ca", "4i", 0.0849, 0, 0.4151], ["Ca", "4i", 0.1404, 0, 0.9679], ["Ca", "4i", 0.2837, 0, 0.6979], ["Ca", "4i", 0.4741, 0, 0.1912], ["Ir", "2a", 0, 0, 0], ["Bi", "4i", 0.3157, 0, 0.2643]], "relaxed_in": "r²SCAN", "starting_structure": "a calculated one from the Alexandria database"}, "values": {"magnetic_order": "ferromagnetic", "kind_of_order_is_decided_in_this_method": false, "net_moment_μB_per_formula_unit": 1.36, "magnetisation_T": 0.045, "site_moments_μB": {"Ca1": 0.04, "Ca3": 0.1, "Ir": 0.12}, "spin_polarisation_at_fermi_level_percent": 61, "with_spin_orbit": {"net_spin_moment_μB_per_formula_unit": 1.39}, "without_it_on_the_same_k_points": {"net_spin_moment_μB_per_formula_unit": 1.38}, "list_of_orders": [{"order": "parallel spins", "energy_meV_per_magnetic_atom": 0}, {"order": "no moments", "energy_meV_per_magnetic_atom": 102}]}, "ground_state": {"method": "r²SCAN", "program": "dft", "energy_above_hull_meV_per_atom": 101}, "notes_on_the_results": {"notes": ["By their coarse meshes of k-points, the list's energies can be several meV off.", "The magnetic order is undecided, since a rougher run with opposed spins, which are slight within the atomic spheres, ended near or below parallel spins and wasn't followed up. The values are for the lowest of the other states.", "No state is clearly lower than this one, of those found from six collinear starts. The list's distances and energies, per Ir, are from rougher runs with fewer k-points, on the structure relaxed from parallel spins. With the two compared states relaxed and with the full k-points, the best other state lies 67 meV per Ir higher. Most of the moment lies outside the spheres of the atoms that count as magnetic, so these energies aren't couplings between those atoms' spins. One rougher run, whose opposed spins are slight within the atomic spheres, ended 3.7 meV per Ir above parallel spins, and isn't counted among the other states. So parallel spins may lead by less or not at all."]}}